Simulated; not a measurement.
{"formula": "Cs2CrPu3O12", "space_group": "C2/m", "property": "relaxed structure and formation energy", "method": {"name": "r²SCAN+U (U = 1 eV on Cr and 1 eV on Pu)", "program": "dft", "known_error": "On 18 oxides and halides of Np and Pu in our tests, each left out of the fit of its elements' energies, it missed measured formation enthalpies by 0.04 eV per atom on average, but, partly against estimated enthalpies, it put some halides 0.05 to 0.27 too low."}, "notes": ["A learned potential took the relaxation's first steps, and DFT finished it. No distortion of lower symmetry was looked for, except any that an order of spins or orbitals brings, so the crystal may be unstable against one.", "The values with spin–orbit coupling rest on a further run, with no atom moved and the spins started along c. All the others leave it out.", "The hull is built from a list of measured and predicted phases of these elements, in the same method. Most of those were relaxed by a learned potential and then loosely by DFT, which in a few left the potential's cell as it was.", "The energies of the metals with a U, and of O₂, F₂ and Cl₂, each have a shift that is fitted to measured formation enthalpies.", "The density takes Pu's mass number as 244.", "A label such as Pu1 counts that element's sites, in the structure's order.", "The formation energy is relative to bcc Cs, Cr's fitted energy, Pu's fitted energy and O₂'s fitted energy.", "Our list of phases has no other structure of this formula, so none was compared.", "The moments on plutonium are the spins alone, without the orbital moment, which opposes the spin and is usually as large or larger. The real moments on plutonium, and their order, may be quite different, or they may vanish.", "Plutonium has no stable isotope, so this crystal is radioactive.", "The formation energy isn't corrected for spin–orbit coupling.", "In our tests on oxides, the gap in r²SCAN with a U missed measured ones by 0.5 eV on average, and was about as often too wide as too narrow.", "With spin–orbit coupling a gap in r²SCAN+U is usually too narrow, so it needn't be nearer the real one than the gap without.", "r²SCAN+U can choose the wrong magnetic order, or give one to a crystal that really has none.", "With a U, an order of the d orbitals can distort a crystal far more than it really does."], "caution": "Some of these results are doubtful; see the notes after them.", "structure": {"cell": {"a": 12.524, "b": 7.863, "c": 7.255, "beta": 120.5}, "sites": [["Cs", "4i", 0.3775, 0, 0.6415], ["Cr", "2a", 0, 0, 0], ["Pu", "2c", 0, 0, 0.5], ["Pu", "4e", 0.25, 0.25, 0], ["O", "4i", 0.0624, 0, 0.3108], ["O", "4i", 0.3211, 0, 0.0493], ["O", "8j", 0.1191, 0.1788, 0.0525], ["O", "8j", 0.1434, 0.2032, 0.6944]], "relaxed_in": "r²SCAN+U (U = 1 eV on Cr and 1 eV on Pu)", "before_relaxation": {"source": "a calculated one from the Alexandria database", "space_group": "R-3m", "cell": {"a": 7.861, "c": 17.728}, "sites": [["Cs", "6c", 0, 0, 0.3723], ["Cr", "3a", 0, 0, 0], ["Pu", "9d", 0.5, 0, 0.5], ["O", "18h", 0.1221, 0.8779, 0.9372], ["O", "18h", 0.1267, 0.8733, 0.1944]]}}, "values": {"formation_energy_eV_per_atom": -2.436, "energy_above_hull_meV_per_atom": 189, "band_gap_eV": 0.96, "gap_is_direct": true, "least_direct_gap_eV": 0.96, "density_g_per_cm3": 6.7, "volume_Å3_per_atom": 17.1, "magnetic_order": "ferromagnetic", "kind_of_order_is_decided_in_this_method": true, "net_moment_μB_per_formula_unit": 8.0, "band_gap_with_spin_orbit_eV": 0.71, "dimensions_of_bonding": 3, "is_polar": false, "nearest_neighbours_Å": {"Pu–O": 1.89, "Cr–O": 1.94, "Cs–O": 3.27}, "neighbours": {"Cs": "9 O at 3.27 to 3.53 Å [7 more O at 3.91 to 3.98 Å]", "Cr": "6 O (4 at 1.94 and 2 at 1.98 Å) [CrO₆ octahedron]", "Pu1": "6 O (2 at 1.89 and 4 at 2.28 Å, the nearest two 180° apart) [PuO₆ octahedron, uneven bonds]", "Pu2": "6 O (2 at 1.94, 2 at 1.96 and 2 at 2.11 Å) [PuO₆ octahedron]", "O1 and O3": "1 Pu at 1.89 to 1.94 Å, 1 Cr at 1.94 to 1.98 Å and 1 Cs at 3.35 to 3.42 Å", "O2": "2 Pu at 2.11 Å (137° apart) and 2 Cs at 3.27 and 3.37 Å", "O4": "2 Pu at 1.96 and 2.28 Å (135° apart) and 2 Cs at 3.29 and 3.53 Å"}, "shortest_distances_of_other_pairs_Å": {"Cr–Pu": 3.63, "Pu–Pu": 3.91}, "lowest_mixture_of_other_formulas": [{"formula": "PuO2", "space_group": "Fm-3m", "share_of_atoms": 0.5, "formation_energy_eV_per_atom": -3.613, "structure_is_from": "the Materials Project"}, {"formula": "Cs2CrO4", "space_group": "Pnma", "share_of_atoms": 0.389, "formation_energy_eV_per_atom": -2.105, "structure_is_from": "the Materials Project"}, {"formula": "O2", "share_of_atoms": 0.111}], "energy_above_that_mixture_meV_per_atom": 189}, "notes_on_the_results": {"notes": ["The crystal's relaxation began in space group R-3m with 18 atoms in the primitive cell, and didn't keep that symmetry.", "Through its 6 O, Cr shares corners with 6 Pu. Through its 6 O, each Pu shares corners with 2 Cr and 4 Pu (Pu–O–Pu 135 to 137°). That count leaves out Cs.", "The gap depends on the magnetic order: on the k-points of the final runs in r²SCAN+U, an order with opposed spins at +8.9 meV per Cr or Pu atom has a gap about 0.3 eV wider than the given order's.", "Occupations of the d and f shells' natural orbitals, out of 1 for each spin, with U = 1 eV on Cr and 1 eV on Pu: Cr, majority 0.95, 0.94, 0.93, 0.32, 0.30 and minority 0.26, 0.25, 0.10 × 3; Pu2, majority 0.99, 0.57, 0.56, 0.41, 0.31, 0.26, 0.22 and minority 0.38, 0.37, 0.26, 0.19, 0.17 × 2, 0.00; Pu1, majority 0.99, 0.98, 0.97, 0.59, 0.29, 0.23, 0.10 and minority 0.34, 0.16, 0.15, 0.07, 0.05, 0.03, 0.00. These 5f orbitals are found without spin–orbit coupling, which would mix them, so the real states are combinations of them.", "The electrons with a U may settle in several states, and this is the lowest that a search found in this cell. The orbitals with a U have less symmetry than the starting structure, and the atoms were free to follow.", "The band gap is direct, at the zone-boundary point k = (0, 0, 0.5). Both edges of the gap belong to the majority spin. Here k is in the reciprocal axes of the conventional cell."]}, "run_times": {"relaxation_and_ground_state": ["The learned potential PET-OMat, first guess at the structure, which DFT may not use (18 atoms): 8 s on 4 vCPUs (Intel Xeon).", "r²SCAN+U single point, 19 runs (18 atoms): from 41 s (24 k-points, spin-polarised, light settings) to 3.7 min (3×3×3 k-mesh, spin-polarised) on 4 vCPUs (Intel Xeon), summing to 31 min.", "r²SCAN+U single point, 12 runs (spin-polarised): from 20 s (36 atoms, 12 k-points, light settings) to 2.6 min (36 atoms, 75 k-points) on 16 vCPUs, summing to 9.7 min.", "r²SCAN+U search for the lowest filling of the orbitals, 3 runs (18 atoms, 2×2×2 k-mesh, spin-polarised, light settings): 52 s to 12 min each on 4 vCPUs (Intel Xeon), summing to 17 min.", "r²SCAN+U relaxation, 9 runs: from 1.7 min (18 atoms, 36 k-points, 9 steps) to 12 min (36 atoms, 18 k-points, spin-polarised, 7 steps) on 16 vCPUs, summing to 47 min.", "r²SCAN+U single point with band energies, 4 runs (18 atoms, spin-polarised): from 40 s (48 k-points, bands at 15 k-points) to 74 s (5×5×5 k-mesh, bands at 28 k-points) on 16 vCPUs, summing to 3.5 min.", "r²SCAN+U+SOC single point with band energies, 2 runs (18 atoms, 48 k-points): 4.7 min (bands at 15 k-points) and 22 min (with a search for the band edges over many further k-points) on 16 vCPUs (Intel Xeon).", "Together these used 26 vCPU-hours."]}}